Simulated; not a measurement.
{"formula": "SmPdSb2", "space_group": "P4/nmm", "property": "optical response and colour of a metal", "method": {"name": "r²SCAN", "program": "our DFT code", "known_error": "In our tests on 21 metals, its reflectance near 633 nm missed the measured one by 4 percentage points in the median, but by 19 to 28 in copper, TiN and AuAl₂, and in an earlier test by 38 in VN."}, "notes": ["The spectrum is that of independent particles, without local fields or spin–orbit coupling. The free electrons' damping isn't calculated, but taken as 0.1 eV. The transitions between bands are smeared by 0.1 eV, and their lifetimes, which would smooth peaks and dips, are left out.", "A reflectance is a flat surface's at normal incidence, and the colour is that of its mirror reflection in daylight. They and ε are means over polarisations. The film is free-standing and has that mean ε, and the sunlight is AM1.5G. The sphere is far smaller than the wavelength, and a value for a range is a mean over photon energy. The dip is the lowest clear local minimum from 390 to 750 nm, and its place is only rough.", "The 4f electrons of Sm are held in the core, so every transition from or to them is missing.", "The lowest plasmon is taken as the first energy at which ε₁ rises through zero with an ε₂ under 2, or under 5 if that zero is sharp. The strongest peak of energy loss can lie far higher. Over 8 eV ε₁ often grazes zero, so the plasmon can be many eV wide, and another zero could have counted. Its energy hasn't been tested against measurement.", "The remaining notes are on the crystal's structure and ground state.", "Sm is calculated as trivalent, with its 4f electrons held in the core, so their moment and levels are left out. Its PAW file is pslibrary's, regenerated with an added f projector that was set by agreement with VASP.", "The ground state's values with spin–orbit coupling are our DFT code's without it, plus the changes that VASP finds in r²SCAN, since our DFT code can't add it with our PAW files that hold 4f electrons in the core."], "structure": {"origin_choice": 2, "cell": {"a": 4.451, "c": 9.792}, "sites": [["Sm", "2c", 0.25, 0.25, 0.2491], ["Pd", "2a", 0.75, 0.25, 0], ["Sb", "2b", 0.75, 0.25, 0.5], ["Sb", "2c", 0.25, 0.25, 0.8458]], "relaxed_in": "r²SCAN", "starting_structure": "a calculated one from the Materials Project"}, "values": {"unscreened_plasma_energy_of_free_electrons_eV": 4.29, "least_unscreened_plasma_energy_over_polarisations_eV": 2.62, "polarisation_of_plasmon_and_onset": "across c", "lowest_plasmon_eV": 15.55, "interband_onset_eV": null, "reflectance_percent": {"450 nm": 46, "550 nm": 42, "633 nm": 55, "650 nm": 58}, "permittivity_at_633_nm": {"ε1": -4.4, "ε2": 9.8}, "dip_in_reflectance": {"wavelength_nm": 520, "reflectance_percent": 41}, "interband_ε2": {"0.5 eV": 97, "0.75 eV": 47, "1 eV": 35, "1.25 eV": 25, "1.5 eV": 15, "2 eV": 9.4, "3 eV": 12, "5 eV": 7.5}, "plasmonic_quality_−ε1/ε2_at_633_nm": 0.45, "colour_CIELAB": {"L*": 73, "a*": 10, "b*": -1, "C*": 10}, "sunlight_absorbed_by_an_opaque_piece_percent": 39, "daylight_through_a_10_nm_film_percent": 40, "width_of_hyperbolic_range_eV": 0.0, "absorption_of_a_small_sphere_in_water_um2_per_um3": {"400 to 700 nm": 20, "700 to 1350 nm": 5.4}, "mean_interband_ε2_from_800_to_2500_nm": 38}, "ground_state": {"method": "r²SCAN", "program": "our DFT code", "energy_above_hull_meV_per_atom": 37, "magnetic_order_without_4f_moments": "none"}, "notes_on_the_results": {"notes": ["The free electrons' plasma energy is 4.29 eV (4.9 across c and 2.6 along c). The plasmon is given for light polarised across c, where the crystal conducts best. That polarisation's ε₁ first rises through zero at 2.29 eV, but with an ε₂ of 9.7 that is too damped to count as a plasmon. The lowest zero that is sharp, or has little loss, is the plasmon at 15.55 eV.", "Up to 8 eV, the mean ε₂ of the transitions between bands has a local peak of 14 at 2.8 eV. For light polarised across c, the ε₂ of the transitions between bands is already over 1 at 0.3 eV, the lowest energy that is looked at, so no onset is given. A clear window, in which it stays under 1 just above the plasmon, is looked for only where the plasmon lies under 5 eV.", "At 633 nm, by axis, ε is −6.8 + 9.0i across c and 0.32 + 12i along c. Depending on the polarisation, it reflects 61% across c and 44% along c, a contrast of 17 points.", "Between 0.5 and 5 eV, a small sphere of it in water absorbs with its most prominent peak at 2.12 eV, where its cross-section for each volume is 23 μm² per μm³ and ε is −3.1 + 8.8i for the polarisation that absorbs most. By 5 eV that cross-section has risen further, to 59. The sphere's plasmon needs ε₁ near −3.5 and a small ε₂.", "From 2.75 eV to 4.56 eV, ε₁ is negative for one polarisation and positive for another, and that is the widest of several such stretches. But to count as hyperbolic it has to be larger in size than ε₂ in both, and no such range is 0.05 eV wide. Within that stretch it comes nearest at 4.04 eV, where ε is −2.3 + 7.2i across c and 2.9 + 9.3i along c."]}, "run_times": {"this_property": ["Our DFT code, r²SCAN single point with independent-particle optics (8 atoms, 294 k-points, 75 empty bands): 23 min on 4 vCPUs (AMD EPYC)."]}}